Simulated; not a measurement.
{"formula": "Fe2CoGa", "space_group": "F-43m", "property": "orbital make-up of the electronic states", "method": {"name": "r²SCAN, with Löwdin's projections of the states", "program": "our DFT code", "known_error": "In our tests on 61 crystals, our DFT code and VASP agreed within 0.05 eV on a centre and 1 point on a share nine times in ten, but another choice of orbitals often changes a share by 10 to 60% of itself, and typically moves a centre by 0.1 eV, or by 0.3 for an early metal's d and 0.7 for a metal's p."}, "notes": ["Our DFT code projects the states on free atoms' orbitals, made orthogonal by Löwdin's method, and our own script averages over energy, so counts and shares are approximate.", "A shell's centre is the mean energy of the middle 80% of its filled states, over all its element's atoms, and its marks are the means around their 10% and 90% points. Its count includes its share of the bonds, so a formally empty shell has one too.", "Energies are from the Fermi level, and states are counted down to −12 eV, or −17 for Ga 4s and Ga 4p. A shell may have gaps between its marks, so its centre is a mean and needn't be a level. Weight in a distant band can pull a mark far out, and the centre too.", "Densities of states are of both spins, and are converged to about 5%, except beside narrow peaks and in dips. Those at the Fermi level are averaged over about 0.1 eV, so beside a steep edge they take in its tail.", "The rest of the states lies in shells that aren't named, such as most elements' outer s, or in no orbital, as between the atoms. Most metals' empty p shells aren't projected on, so their neighbours' counts and shares take in part of that weight.", "The remaining notes are on the crystal's structure and ground state.", "r²SCAN puts the magnetic metals Cr, Fe and Co too low in energy beside many of their compounds, so one that has been made can seem unstable, most of all where that element is among its competing phases.", "r²SCAN can give a metal moments that are too large, or that the real one lacks, and can choose the wrong order."], "values": {"filled_shells": {"Fe 3d": {"electrons_per_atom": 6.8, "centre_eV": -2.62, "lower_mark_eV": -4.6, "upper_mark_eV": -0.9}, "Co 3d": {"electrons_per_atom": 7.9, "centre_eV": -2.3, "lower_mark_eV": -4.3, "upper_mark_eV": -0.7}, "Ga 4s": {"electrons_per_atom": 1.3, "centre_eV": -7.78, "lower_mark_eV": -9.6, "upper_mark_eV": -3.5}, "Ga 4p": {"electrons_per_atom": 2.8, "centre_eV": -3.96, "lower_mark_eV": -6.6, "upper_mark_eV": -1.2}}, "states_at_the_fermi_level_per_eV_per_atom": 0.69, "mean_states_per_eV_per_atom_in_ranges_from_the_fermi_level": {"−1.5 to 0 eV": 0.9, "−0.3 to 0 eV": 0.79, "0 to 0.3 eV": 0.76, "0 to 1.5 eV": 0.52}, "shares_at_the_fermi_level_percent": {"Fe 3d": 51, "Co 3d": 32, "Ga 4p": 9, "Ga 4s": 1, "the rest": 7}, "states_at_the_fermi_level_per_eV_per_atom_of_its_element": {"Fe 3d": 0.71, "Co 3d": 0.89, "Ga 4s": 0.038, "Ga 4p": 0.24}}, "structure": {"cell": {"a": 5.728}, "sites": [["Fe", "4a", 0, 0, 0], ["Fe", "4c", 0.25, 0.25, 0.25], ["Co", "4b", 0.5, 0.5, 0.5], ["Ga", "4d", 0.75, 0.75, 0.75]], "relaxed_in": "r²SCAN", "starting_structure": "a calculated one from the Materials Project"}, "ground_state": {"method": "r²SCAN", "program": "our DFT code", "energy_above_hull_meV_per_atom": 69, "magnetic_order": "ferromagnetic"}, "notes_on_the_results": {"notes": ["Within 1.5 eV of the Fermi level the density of states, per eV and atom and averaged over about 0.1 eV, is highest (2.15) at the lower end of that range. Within 1.5 eV of the Fermi level it is lowest (0.15) at +0.90 eV."]}, "run_times": {"this_property": ["Our DFT code, r²SCAN single point with density of states (4 atoms, 11×11×11 k-mesh, 20×20×20 k-mesh for the density of states, spin-polarised): 54 s on 4 vCPUs (AMD EPYC)."]}}